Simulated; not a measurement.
{"formula": "Mn6GeSi", "space_group": "P4/mmm", "property": "optical response and colour of a metal", "method": {"name": "r²SCAN", "program": "dft", "known_error": "In our tests on 21 metals, its reflectance near 633 nm missed the measured one by 4 percentage points in the median, but by 19 to 28 in copper, TiN and AuAl₂, and in an earlier test by 38 in VN."}, "notes": ["The spectrum is that of independent particles, without local fields or spin–orbit coupling. The free electrons' damping isn't calculated, but taken as 0.1 eV. The transitions between bands are smeared by 0.1 eV, and their lifetimes, which would smooth peaks and dips, are left out.", "A reflectance is a flat surface's at normal incidence, and the colour is that of its mirror reflection in daylight. They and ε are means over polarisations. The film is free-standing and has that mean ε, and the sunlight is AM1.5G. The sphere is far smaller than the wavelength, and a value for a range is a mean over photon energy. The dip is the lowest clear local minimum from 390 to 750 nm, and its place is only rough.", "These are the figures of the magnetic order that is given, and can change much with that order. The plasma energy and colour can be far off if the moments are false.", "The lowest plasmon is taken as the first energy at which ε₁ rises through zero with an ε₂ under 2, or under 5 if that zero is sharp. The strongest peak of energy loss can lie far higher. Over 8 eV ε₁ often grazes zero, so the plasmon can be many eV wide, and another zero could have counted. Its energy hasn't been tested against measurement.", "The remaining notes are on the crystal's structure and ground state.", "r²SCAN can give a metal moments that are too large, or that the real one lacks, and can choose the wrong order.", "r²SCAN's large moments on Mn made several metals' volumes over 5% too large in our tests."], "caution": "The crystal's structure or ground state is in some doubt; see the notes after the results.", "structure": {"cell": {"a": 3.724, "c": 7.17}, "sites": [["Mn", "1a", 0, 0, 0], ["Mn", "1d", 0.5, 0.5, 0.5], ["Mn", "4i", 0, 0.5, 0.2438], ["Ge", "1b", 0, 0, 0.5], ["Si", "1c", 0.5, 0.5, 0]], "relaxed_in": "r²SCAN", "starting_structure": "a calculated one from the Open Quantum Materials Database"}, "values": {"unscreened_plasma_energy_of_free_electrons_eV": 3.63, "least_unscreened_plasma_energy_over_polarisations_eV": 3.31, "polarisation_of_plasmon_and_onset": "across c", "lowest_plasmon_eV": 18.59, "interband_onset_eV": null, "reflectance_percent": {"450 nm": 49, "550 nm": 53, "633 nm": 54, "650 nm": 54}, "permittivity_at_633_nm": {"ε1": 5.8, "ε2": 23}, "dip_in_reflectance": {"wavelength_nm": 420, "reflectance_percent": 48}, "interband_ε2": {"0.5 eV": 33, "0.75 eV": 25, "1 eV": 23, "1.25 eV": 21, "1.5 eV": 25, "2 eV": 22, "3 eV": 17, "5 eV": 9.5}, "colour_CIELAB": {"L*": 78, "a*": 0, "b*": 3, "C*": 3}, "sunlight_absorbed_by_an_opaque_piece_percent": 47, "daylight_through_a_10_nm_film_percent": 20, "width_of_hyperbolic_range_eV": 0.0, "absorption_of_a_small_sphere_in_water_um2_per_um3": {"400 to 700 nm": 12, "700 to 1350 nm": 4.3}, "mean_interband_ε2_from_800_to_2500_nm": 24}, "ground_state": {"method": "r²SCAN", "program": "dft", "energy_above_hull_meV_per_atom": 0, "magnetic_order": "ferrimagnetic"}, "notes_on_the_results": {"notes": ["The free electrons' plasma energy is 3.63 eV (3.8 across c and 3.3 along c). The plasmon is given for light polarised across c, where the crystal conducts best. That polarisation's ε₁ first rises through zero at 0.77 eV, but with an ε₂ of 21 that is too damped to count as a plasmon. The lowest zero that is sharp, or has little loss, is the plasmon at 18.59 eV.", "Up to 8 eV, the mean ε₂ of the transitions between bands has a local peak of 27 at 1.7 eV. For light polarised across c, the ε₂ of the transitions between bands is already over 1 at 0.3 eV, the lowest energy that is looked at, so no onset is given. A clear window, in which it stays under 1 just above the plasmon, is looked for only where the plasmon lies under 5 eV.", "At 633 nm, by axis, ε is 11 + 22i across c and −4.3 + 24i along c. Depending on the polarisation, it reflects 50% across c and 60% along c, a contrast of 10 points.", "The absorption of a small sphere of it in water has no strong, clear peak between 0.5 and 5 eV, but rises to 53 μm² per μm³ by 5 eV. The sphere's plasmon needs ε₁ near −3.5 and a small ε₂.", "From 5.42 eV to 6.06 eV, ε₁ is negative for one polarisation and positive for another, and that is the widest of several such stretches. But to count as hyperbolic it has to be larger in size than ε₂ in both, and no such range is 0.05 eV wide. Within that stretch it comes nearest at 5.97 eV, where ε is −1.3 + 8.4i across c and 1.8 + 11i along c.", "The remaining notes are on the crystal's structure and ground state.", "The crystal's relaxation moved far from the starting structure."]}, "run_times": {"this_property": ["r²SCAN single point with independent-particle optics (8 atoms, 968 k-points, 63 empty bands, k·p interpolation between the k-points, spin-polarised): 43 min on 4 vCPUs (AMD EPYC)."]}}